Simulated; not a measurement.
{"formula": "BaLa2PdO5", "space_group": "P4/mbm", "property": "lattice thermal conductivity", "of": {"temperature_K": 300}, "method": {"name": "the phonons' Boltzmann equation with three-phonon, four-phonon and isotope scattering, and wave-like tunnelling between branches, on forces from r²SCAN", "program": "The DFT code, phono3py 4.13 and FourPhonon 1.3, with our own scripts for the force constants", "known_error": "In our test of r²SCAN near 300 K on 44 crystals that are bonded in three dimensions, it lay typically 13% above single crystals' measured values and 50% above polycrystals', and one in ten was off by a factor of 2."}, "notes": ["The crystal is taken as perfectly ordered, and any mixing of its elements on one kind of site, as in a solid solution, would usually lower the conductivity, and greatly if their masses differ widely.", "The conductivity is a mean over directions, for the perfect lattice as it is at 0 K, whether or not that survives to this temperature.", "The force constants were fitted to the forces in 66 randomly displaced supercells, with Born charges found by perturbation theory with r²SCAN.", "The strongest bonds set the cubic forces' share, which says little of a loosely held atom.", "The carriers' medians are weighted by the heat that each mode carries, and that of the free path needn't be the product of the other two. These medians follow whichever modes still carry the heat, so more scattering can raise them.", "Branches are counted from the lowest at each wavevector.", "The phonons' mesh has 441 wavevectors, and a listed mode's share of the heat is that of all its equivalent wavevectors together. The modes nearest Γ also stand for the longer waves that the mesh misses, so their shares, and those of the lowest frequencies, depend on the mesh.", "Tunnelling between branches is in the conductivity, and is left out of the shares of the heat and of the medians.", "The grains' walls are taken to scatter every phonon.", "Wavevectors q are in the reciprocal axes of the conventional cell.", "The remaining notes are on the crystal's structure and ground state.", "In our tests on compounds of Rh, Ir, Pd, Pt or Au with oxygen or a halogen, the gap in r²SCAN was typically 30 to 50% narrower than HSE06's, which may itself be too wide."], "structure": {"cell": {"a": 6.886, "c": 5.939}, "sites": [["Ba", "2a", 0, 0, 0], ["La", "4h", 0.1747, 0.6747, 0.5], ["Pd", "2d", 0, 0.5, 0], ["O", "2b", 0, 0, 0.5], ["O", "8k", 0.3581, 0.8581, 0.2448]], "relaxed_in": "r²SCAN", "starting_structure": "a calculated one from the Open Quantum Materials Database"}, "values": {"conductivity_W_per_m_K": 2.6, "conductivity_by_axis_W_per_m_K": {"a": 2.6, "b": 2.6, "c": 2.6}, "isotopically_pure_conductivity_W_per_m_K": 2.6, "conductivity_in_100_nm_grains_W_per_m_K": 2.2, "frequency_below_which_heat_is_carried_in_100_nm_grains_cm-1": {"50%": 99, "90%": 325}, "percent_of_heat_by_the_lowest_three_branches_in_100_nm_grains": 41, "lattice_thermal_diffusivity_mm2_per_s": 1.1, "isochoric_heat_capacity_MJ_per_m3_K": 2.27, "heat_carriers": {"median_free_path_nm": 5.8, "median_speed_km_per_s": 2.3, "median_lifetime_ps": 3.3, "percent_of_heat_capacity_that_carries_half_the_heat": 2.1}, "frequency_below_which_heat_is_carried_cm-1": {"50%": 66, "90%": 292}, "percent_of_heat_by_frequency_cm-1": {"0 to 50": 43, "50 to 100": 16, "100 to 150": 14, "150 to 200": 9, "200 to 250": 6, "250 to 300": 3, "300 to 350": 2, "350 to 400": 2, "400 to 450": 1, "over 450": 5}, "percent_of_heat_by_branch": {"1": 14, "2": 20, "3": 18, "4": 1, "5": 1, "6": 1, "7 to 54": 46}, "modes_that_carry_the_most_heat": [{"branch": 3, "at": "q = (1/7, 0, 0)", "equivalent_wavevectors": 4, "frequency_cm-1": 35, "speed_km_per_s": 4.8, "lifetime_ps": 17, "percent_of_heat": 4.6}, {"branch": 3, "at": "q = (1/7, 0, 1/9)", "equivalent_wavevectors": 8, "frequency_cm-1": 46, "speed_km_per_s": 4.6, "lifetime_ps": 9.8, "percent_of_heat": 4.1}, {"branch": 2, "at": "q = (1/7, 0, 1/9)", "equivalent_wavevectors": 8, "frequency_cm-1": 27, "speed_km_per_s": 2.8, "lifetime_ps": 27, "percent_of_heat": 4.0}, {"branch": 3, "at": "q = (0, 0, 1/9)", "equivalent_wavevectors": 2, "frequency_cm-1": 34, "speed_km_per_s": 5.4, "lifetime_ps": 24, "percent_of_heat": 3.6}, {"branch": 2, "at": "q = (1/7, 0, 0)", "equivalent_wavevectors": 4, "frequency_cm-1": 20, "speed_km_per_s": 2.9, "lifetime_ps": 34, "percent_of_heat": 3.4}, {"branch": 1, "at": "q = (1/7, 0, 1/9)", "equivalent_wavevectors": 8, "frequency_cm-1": 25, "speed_km_per_s": 2.6, "lifetime_ps": 15, "percent_of_heat": 2.0}, {"branch": 3, "at": "q = (1/7, 1/7, 1/9)", "equivalent_wavevectors": 8, "frequency_cm-1": 56, "speed_km_per_s": 4.1, "lifetime_ps": 6.4, "percent_of_heat": 1.9}, {"branch": 1, "at": "q = (1/7, 0, 0)", "equivalent_wavevectors": 4, "frequency_cm-1": 17, "speed_km_per_s": 2.5, "lifetime_ps": 26, "percent_of_heat": 1.9}], "heat_capacity_weighted_anharmonic_linewidth_percent_of_frequency": 3.0, "cubic_forces_at_classical_thermal_displacements_percent_of_harmonic": 16, "four_phonon_percent_of_heat_carrying_phonons_scattering": 12, "tunnelling_percent_of_conductivity": 17}, "ground_state": {"method": "r²SCAN", "program": "dft", "energy_above_hull_meV_per_atom": 0, "magnetic_order": "none"}, "notes_on_the_results": {"notes": ["The conductivity would be 13% higher without four-phonon scattering, and unchanged in the relaxation-time approximation.", "Our own correction for the longest sound waves, which phono3py's mesh samples poorly, gives 10% of the conductivity.", "Tunnelling isn't calculated again for the mean values without four-phonon scattering, with one isotope of each element and in grains, but is held at 0.44 W/(m K).", "By the fitted force constants, the lowest optical mode at Γ is 75 cm⁻¹, moving the atoms mostly perpendicular to c, with 100% of its kinetic energy on La; and the lowest mode of the waves that double the cell, at Z, is 54 cm⁻¹, with 73% of its kinetic energy on Ba and 23% on La.", "A separate calculation of its harmonic spectrum, by frozen waves, found no imaginary mode at its own wavevectors."]}, "run_times": {"this_property": ["Drawing of randomly displaced supercells: 2 s on 4 vCPUs (AMD EPYC).", "r²SCAN single point, 64 runs: from 11 s (72 atoms, 4 k-points) to 41 s (90 atoms, 2×2×2 k-mesh) on 16 vCPUs (AMD EPYC), summing to 21 min.", "r²SCAN single point, 6 runs (54 atoms, 4 k-points): 24 to 27 s each on 4 vCPUs (AMD EPYC), summing to 2.5 min.", "r²SCAN DFPT permittivity and Born charges with their ground state (18 atoms, 48 k-points, further k-points of its own for the field's response): 14 s on 16 vCPUs (AMD EPYC).", "phono3py and FourPhonon, phonon Boltzmann transport with three-phonon scattering and randomly sampled four-phonon processes, after a fit of force constants to given forces (18 atoms, 441 three-phonon q-points): 2.6 min on 16 vCPUs (Intel Xeon).", "Together these used 6.5 vCPU-hours."]}}